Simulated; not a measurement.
{"formula": "La3Ir2Si4", "space_group": "C2/m", "property": "plasma frequency and Fermi velocity", "method": {"name": "r²SCAN", "program": "The DFT code and BoltzTraP2 26.3.1", "known_error": "In our tests on 28 metals, its plasma frequencies missed the measured ones by 13% in the median and were mostly too high, most of all in the magnets Fe and FeSn, at 1.7 and 2.6 times the measured."}, "notes": ["BoltzTraP2 interpolated the bands from 853 irreducible k-points. The sums over the Fermi surface are at 300 K, without spin–orbit coupling. The plasma frequency is Drude's, unscreened. All electrons are taken to have one mean free path λ, which isn't calculated. Correlations that make electrons heavier are left out."], "values": {"plasma_frequency_eV": 2.82, "rms_fermi_velocity_1e5_m_per_s": 4.29, "resistivity_times_mean_free_path_1e-16_ohm_m2": 28.0, "lowest_plasma_frequency_eV": 2.42, "highest_plasma_frequency_eV": 3.1, "resistivity_times_mean_free_path_along_best_axis_1e-16_ohm_m2": 24.4, "resistivity_times_mean_free_path_along_worst_axis_1e-16_ohm_m2": 33.9}, "structure": {"cell": {"a": 11.719, "b": 4.186, "c": 8.243, "beta": 109.1}, "sites": [["La", "2a", 0, 0, 0], ["La", "4i", 0.398, 0, 0.3116], ["Ir", "4i", 0.2994, 0, 0.6415], ["Si", "4i", 0.1184, 0, 0.3957], ["Si", "4i", 0.2787, 0, 0.9234]], "relaxed_in": "r²SCAN", "starting_structure": "a calculated one from the Alexandria database"}, "ground_state": {"method": "r²SCAN", "program": "dft", "energy_above_hull_meV_per_atom": 72, "magnetic_order": "none"}, "notes_on_the_results": {"notes": ["The plasma frequency is 3.10 eV along b, 2.90 at 17° from a and 2.42 at 17° from the normal to the ab plane, with a root mean square of 2.82. On their own k-mesh, these sums have 0.35 states per eV and atom at the Fermi level.", "The resistivity times λ is 24.4 × 10⁻¹⁶ Ω m² along b, 27.2 at 14° from a and 33.9 at 14° from the normal to the ab plane, with a harmonic mean of 28.0.", "The remaining notes are on the crystal's structure and ground state.", "Another structure of this formula, one from Alexandria in space group C2/m too but with its atoms arranged differently, lies 20 meV per atom below the crystal."]}, "run_times": {"this_property": ["r²SCAN single point with band energies, 5 runs (9 atoms, 240 k-points): from 7 s (bands at 132 k-points) to 49 s (bands at 320 k-points) on 16 vCPUs, summing to 91 s.", "BoltzTraP2, band interpolation and Boltzmann transport, 3 runs (9 atoms, 6 bands): from 2 s (132 irreducible k-points) to 4 s (853 irreducible k-points) on 4 vCPUs (Intel Xeon), summing to 9 s.", "Together these used 25 vCPU-minutes."]}}